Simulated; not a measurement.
{"material": "amorphous SiO₂/largely crystalline HfO₂ with an oxide layer of 50% Mg and 50% Nb, at 10.9×10¹⁴ cations/cm²", "family": "thinner and thicker dipole layers between amorphous silica and largely crystalline hafnia", "design": {"dopant": "Mg", "codopant": "Nb", "share": 50, "cations": 12}, "added_cations_1e14_per_cm2": {"Mg": 5.44, "Nb": 5.44}, "method": "Learned potentials made this structure. NEP89 quenched the two films, and PET-MAD relaxed them, and then, with every mass set to 25 u, melted the middle of the stack at 5000 K, held it at 3200 K for 4.5 ps, cooled it to 1400 K in 9 ps and then to 100 K, and relaxed it. r²SCAN at 500 eV (PAW, Γ point, dipole correction) then relaxed it for up to 12 steps, towards 0.12 eV/Å. Atoms tagged 0 stayed where the potentials put them, and those tagged 2 moved as one body. The undoped stacks' and crystalline oxides' values were calculated beforehand in the DFT code, with the same PAW files. A threshold shift is the vacuum step of a blank, which is the same stack with a layer of HfO₂, less this stack's. The blank's layer has as many cations as this one. What HSE06 adds to the blank is taken from a blank with eight. No cell was tested for whether bonds still join the silica to the hafnia.", "check_against_measurements": "At this dose the method failed its check. With La, Al and Y, mean shifts from the blank were 0.37 V off, where predicting no shift gives 0.29, though the three came out in the measured order. From the stack with no layer, which wasn't the check's zero, they were 0.20 V off. The measured values were interpolated or scaled from other doses, and the other elements and quantities are unchecked at this one. Measured with Mg alone, in other stacks: −0.2 V (Ritzenthaler et al., ICICDT 2015) and −0.5 V (Sato et al., VLSI Symposium 2008), both at unknown doses. No measured shift was compared for Nb.", "limits": "There is no silicon channel, gate metal or fixed charge, and the layer was put at the interface by hand. The potentials have no explicit long-range electrostatics. PET-MAD's energies favour large dipoles more than r²SCAN's do, so it probably exaggerates differences between layers. The slab's free faces can set its gap. The melt's height is fixed by an assumed volume for each oxide, which the added thickness mostly repeats.", "note": "This is one small glass. Its step scatters from glass to glass by 0.6 to 1.2 V, depending on the layer, so only the mean of many is a prediction. A state's shares are as the DFT code divides it among the atoms, and another division would give other shares.", "zero_of_the_shifts": "The blank only adds HfO₂ to HfO₂, which should shift nothing, yet its vacuum step lies 0.41 ± 0.05 V from that of the stack with no layer, for an unknown cause. So the zero of these shifts is unsure by about that much, and those from the blank were mostly more negative than the measured ones. This layer's mean shift is negative from the blank and positive from the stack with no layer, so the calculation doesn't show which way it moves a threshold.", "threshold_shift_of_all_cells_V": {"mean": -0.16, "standard_error": 0.075, "cells": 128, "mean_from_the_stack_with_no_layer": 0.25}, "r2SCAN": {"vacuum_step_hafnia_less_silica_eV": -0.859, "slab_gap_eV": 3.629, "highest_filled_state_shares": {"O": 0.96, "Si": 0.0, "Hf": 0.03, "Mg": 0.0, "Nb": 0.01}, "lowest_empty_state_shares": {"O": 0.31, "Si": 0.01, "Hf": 0.04, "Mg": 0.01, "Nb": 0.64}, "threshold_shift_V": 0.765, "largest_force_left_eV_per_angstrom": 0.39, "dopants": {"Mg": {"effective_coordination_number": 4.33, "oxygen_bond_angstrom": 2.04, "share_of_its_oxygens_on_Si": 0.5, "share_of_its_oxygens_on_Hf": 0.32}, "Nb": {"effective_coordination_number": 4.22, "oxygen_bond_angstrom": 1.907, "share_of_its_oxygens_on_Si": 0.17, "share_of_its_oxygens_on_Hf": 0.43}}, "Si_O_Si_bridges": 43, "oxygens_on_one_Si": 10, "O_O_bonds": 0}, "HSE06_on_that_structure": {"vacuum_step_hafnia_less_silica_eV": -0.941, "slab_gap_eV": 4.74}, "structure_from_the_learned_potentials": {"cell_angstrom": [10.5, 10.5, 30.0], "elements": "O O O O Si O O Si O O O Si O O Si O O Si O O O O O O O O O O Si O Si O Si O O Si O Si O O O O Si O Si O O Si O O Si Si Si O O Si O O O O O Si Si O Si Si O Si Si Si O O O O O O O O O O O Hf Hf O Hf Hf O O O O O O O O O O O O O Hf O Hf O Hf O O O Hf O O O O Hf O O O O O Hf O Hf O Hf Hf Hf Hf Hf Hf Hf Hf O O O Hf Hf O O Hf O O O Hf O Hf Mg Mg O Mg O Nb O Nb O O O O O Mg Nb O Nb O Mg O O Nb O O O O O Nb O Mg O O O", "tags": "101111010100111100110011010010011000100010010101010101110000000101001001112111112221212111222121222222121211122211112212112111112122122222221112111111111111111111111111111111111", "positions_angstrom": [[1.132, 2.174, 9.583], [8.316, 8.392, 5.406], [4.188, 5.003, 9.539], [5.604, 3.888, 11.607], [1.632, 2.585, 11.068], [1.347, 1.278, 11.984], [6.318, 6.711, 5.227], [4.175, 4.28, 10.986], [1.421, 1.264, 5.481], [6.404, 0.941, 10.434], [6.534, 1.057, 5.906], [5.37, 5.598, 5.919], [7.295, 9.253, 9.691], [3.524, 7.46, 9.142], [9.29, 6.718, 11.377], [0.69, 3.734, 11.724], [9.181, 1.003, 5.547], [1.27, 0.757, 8.778], [2.838, 0.351, 17.339], [8.657, 2.817, 12.459], [0.269, 9.429, 5.682], [5.67, 9.144, 5.714], [6.314, 6.317, 13.38], [9.165, 6.362, 9.805], [2.613, 5.385, 7.522], [5.393, 7.305, 11.168], [7.86, 4.992, 8.083], [8.038, 2.604, 7.264], [4.091, 8.076, 10.541], [3.978, 0.631, 5.682], [2.709, 4.539, 6.138], [9.216, 3.781, 10.058], [1.498, 7.928, 12.405], [3.137, 3.019, 6.435], [5.168, 0.045, 7.979], [8.206, 8.943, 8.306], [1.178, 10.11, 9.926], [0.126, 0.5, 6.065], [1.202, 4.577, 5.546], [2.591, 0.856, 7.851], [3.174, 2.995, 10.957], [9.595, 8.329, 7.728], [6.825, 8.054, 5.988], [2.867, 8.028, 11.572], [2.78, 1.459, 6.35], [4.622, 9.564, 10.243], [8.992, 4.563, 5.744], [6.475, 7.564, 12.366], [10.44, 6.802, 5.753], [9.83, 1.288, 14.483], [10.389, 5.257, 6.226], [0.528, 10.468, 11.421], [3.793, 6.082, 8.363], [8.044, 7.66, 11.836], [9.184, 5.343, 12.226], [8.476, 1.884, 13.88], [3.939, 5.173, 5.25], [8.042, 10.459, 7.741], [7.034, 8.044, 7.617], [0.086, 0.824, 7.677], [4.993, 6.322, 7.32], [9.786, 8.22, 6.112], [7.77, 4.099, 6.734], [9.47, 0.034, 11.366], [9.235, 4.966, 8.953], [5.861, 10.28, 9.473], [6.305, 4.276, 6.075], [5.329, 0.082, 6.356], [9.585, 3.889, 11.654], [7.97, 1.132, 6.629], [10.423, 5.112, 7.861], [1.044, 9.492, 12.668], [4.663, 1.79, 19.232], [9.891, 3.64, 21.097], [5.744, 7.073, 24.719], [7.709, 2.755, 17.674], [4.671, 3.631, 21.095], [7.162, 3.299, 20.647], [4.675, 0.038, 21.165], [7.254, 0.962, 13.24], [8.506, 1.821, 22.956], [1.786, 8.818, 24.345], [4.373, 0.069, 23.246], [3.86, 3.215, 17.162], [9.62, 3.571, 23.246], [6.037, 5.36, 20.647], [5.785, 5.316, 22.763], [9.906, 10.443, 17.375], [4.617, 7.045, 21.041], [7.428, 5.29, 19.152], [8.186, 7.067, 24.771], [2.934, 0.069, 24.769], [3.257, 5.32, 22.957], [2.136, 5.239, 18.959], [0.493, 7.071, 24.717], [2.103, 2.062, 19.028], [5.744, 3.569, 24.72], [0.536, 8.817, 22.76], [2.934, 3.569, 24.773], [1.786, 5.319, 24.345], [8.185, 0.068, 24.769], [7.038, 8.818, 24.346], [1.595, 8.621, 18.741], [1.786, 1.817, 24.345], [9.868, 6.939, 21.045], [0.534, 5.32, 22.759], [9.929, 0.118, 21.149], [0.623, 8.835, 20.652], [1.894, 7.09, 20.793], [3.257, 1.82, 22.956], [8.508, 8.818, 22.956], [8.506, 5.32, 22.955], [8.6, 6.97, 19.293], [6.088, 8.155, 15.738], [6.665, 7.776, 18.513], [1.867, 0.043, 20.626], [8.185, 3.57, 24.772], [5.784, 1.811, 22.763], [3.291, 7.044, 19.312], [0.534, 1.81, 22.761], [3.443, 3.617, 19.432], [7.059, 0.018, 20.103], [7.037, 1.817, 24.347], [5.907, 8.78, 20.556], [3.314, 0.192, 19.248], [0.785, 5.297, 20.658], [0.71, 1.867, 20.623], [8.618, 3.603, 19.31], [4.371, 3.57, 23.249], [5.982, 1.65, 20.702], [2.934, 7.068, 24.77], [5.785, 8.817, 22.762], [4.3, 8.89, 19.27], [9.623, 0.07, 23.244], [7.037, 5.319, 24.347], [3.257, 8.819, 22.956], [0.494, 3.571, 24.715], [4.372, 7.071, 23.246], [5.744, 0.07, 24.718], [0.493, 0.069, 24.717], [9.768, 1.919, 19.195], [6.215, 3.027, 16.25], [3.586, 5.218, 12.207], [9.623, 7.07, 23.244], [8.911, 0.138, 19.324], [9.498, 1.831, 16.59], [0.689, 3.123, 16.868], [0.814, 5.1, 17.427], [5.261, 3.564, 14.459], [2.373, 2.097, 16.731], [0.244, 7.371, 11.549], [5.771, 6.914, 17.06], [1.669, 7.157, 13.78], [2.23, 1.614, 15.012], [3.648, 8.987, 15.03], [3.812, 6.054, 14.858], [9.978, 5.232, 18.978], [6.635, 2.309, 11.758], [4.83, 5.142, 13.665], [7.174, 7.181, 20.878], [2.585, 7.625, 15.424], [5.743, 1.028, 15.791], [7.654, 10.093, 11.665], [1.319, 6.859, 16.734], [7.967, 9.964, 15.402], [0.159, 8.705, 17.313], [6.312, 9.057, 12.975], [7.879, 2.787, 15.092], [1.955, 3.611, 20.923], [3.91, 7.178, 17.237], [6.187, 5.17, 16.528], [6.338, 9.968, 14.899], [9.57, 8.811, 19.369], [1.012, 0.217, 14.388], [4.671, 5.396, 19.141], [1.028, 9.111, 15.635], [9.289, 7.419, 17.348]]}, "structure_after_r2SCAN": {"cell_angstrom": [10.5, 10.5, 30.0], "elements": "O O O O Si O O Si O O O Si O O Si O O Si O O O O O O O O O O Si O Si O Si O O Si O Si O O O O Si O Si O O Si O O Si Si Si O O Si O O O O O Si Si O Si Si O Si Si Si O O O O O O O O O O O Hf Hf O Hf Hf O O O O O O O O O O O O O Hf O Hf O Hf O O O Hf O O O O Hf O O O O O Hf O Hf O Hf Hf Hf Hf Hf Hf Hf Hf O O O Hf Hf O O Hf O O O Hf O Hf Mg Mg O Mg O Nb O Nb O O O O O Mg Nb O Nb O Mg O O Nb O O O O O Nb O Mg O O O", "tags": "101111010100111100110011010010011000100010010101010101110000000101001001112111112221212111222121222222121211122211112212112111112122122222221112111111111111111111111111111111111", "positions_angstrom": [[1.147, 2.136, 9.628], [8.316, 8.392, 5.406], [4.168, 4.974, 9.496], [5.689, 3.895, 11.447], [1.692, 2.509, 11.107], [1.505, 1.124, 11.951], [6.318, 6.711, 5.227], [4.22, 4.262, 10.934], [1.421, 1.264, 5.481], [6.415, 0.973, 10.493], [6.534, 1.057, 5.906], [5.37, 5.598, 5.919], [7.319, 9.287, 9.691], [3.567, 7.476, 9.111], [9.417, 6.662, 11.344], [0.704, 3.588, 11.798], [9.181, 1.003, 5.547], [1.27, 0.757, 8.778], [3.151, 0.452, 16.918], [8.662, 2.795, 12.474], [0.269, 9.429, 5.682], [5.67, 9.144, 5.714], [6.5, 6.256, 13.155], [9.178, 6.359, 9.784], [2.613, 5.385, 7.522], [5.555, 7.323, 11.004], [7.86, 4.992, 8.083], [8.038, 2.604, 7.264], [4.205, 8.084, 10.481], [3.978, 0.631, 5.682], [2.709, 4.539, 6.138], [9.281, 3.775, 10.045], [1.634, 7.82, 12.316], [3.137, 3.019, 6.435], [5.168, 0.045, 7.979], [8.206, 8.943, 8.306], [1.226, 10.04, 9.846], [0.126, 0.5, 6.065], [1.202, 4.577, 5.546], [2.591, 0.856, 7.851], [3.217, 2.969, 10.977], [9.595, 8.329, 7.728], [6.825, 8.054, 5.988], [3.014, 8.025, 11.536], [2.78, 1.459, 6.35], [4.653, 9.602, 10.237], [8.992, 4.563, 5.744], [6.634, 7.556, 12.218], [10.44, 6.802, 5.753], [10.085, 1.208, 14.251], [10.389, 5.257, 6.226], [0.594, 10.378, 11.336], [3.793, 6.082, 8.363], [8.233, 7.683, 11.781], [9.268, 5.301, 12.202], [8.646, 1.783, 13.845], [3.939, 5.173, 5.25], [8.042, 10.459, 7.741], [7.034, 8.044, 7.617], [0.086, 0.824, 7.677], [4.993, 6.322, 7.32], [9.786, 8.22, 6.112], [7.77, 4.099, 6.734], [9.551, 0.078, 11.274], [9.235, 4.966, 8.953], [5.886, 10.335, 9.486], [6.305, 4.276, 6.075], [5.329, 0.082, 6.356], [9.611, 3.826, 11.648], [7.97, 1.132, 6.629], [10.423, 5.112, 7.861], [1.057, 9.349, 12.539], [4.886, 1.91, 18.778], [10.171, 3.734, 20.612], [6.055, 7.208, 24.23], [7.426, 2.727, 17.813], [4.963, 3.758, 20.607], [7.465, 3.582, 20.376], [5.0, 0.216, 20.667], [7.389, 0.869, 13.262], [8.817, 1.957, 22.468], [2.097, 8.954, 23.857], [4.684, 0.205, 22.757], [4.176, 3.314, 16.733], [9.931, 3.707, 22.757], [6.346, 5.5, 20.196], [6.096, 5.452, 22.274], [10.366, 10.542, 16.922], [4.923, 7.162, 20.568], [7.672, 5.46, 18.56], [8.497, 7.203, 24.283], [3.245, 0.204, 24.281], [3.568, 5.455, 22.469], [2.432, 5.345, 18.532], [0.804, 7.207, 24.229], [2.348, 2.177, 18.556], [6.055, 3.704, 24.232], [0.847, 8.953, 22.272], [3.245, 3.704, 24.284], [2.097, 5.454, 23.856], [8.496, 0.204, 24.281], [7.349, 8.954, 23.858], [1.967, 8.81, 18.354], [2.098, 1.952, 23.857], [10.171, 7.074, 20.568], [0.846, 5.455, 22.27], [10.205, 0.287, 20.63], [0.934, 8.979, 20.196], [2.178, 7.21, 20.344], [3.568, 1.956, 22.468], [8.819, 8.954, 22.468], [8.817, 5.456, 22.467], [8.911, 7.116, 18.845], [6.463, 7.849, 15.432], [7.006, 7.948, 18.15], [2.155, 0.197, 20.225], [8.496, 3.706, 24.284], [6.095, 1.946, 22.275], [3.596, 7.172, 18.889], [0.845, 1.946, 22.273], [3.714, 3.73, 18.997], [7.368, 0.155, 19.661], [7.348, 1.953, 23.859], [6.252, 8.906, 20.062], [3.602, 0.287, 18.849], [1.08, 5.42, 20.192], [0.96, 1.997, 20.12], [8.817, 3.747, 18.935], [4.682, 3.706, 22.761], [6.303, 1.835, 20.161], [3.245, 7.204, 24.282], [6.096, 8.952, 22.274], [4.605, 9.009, 18.839], [9.934, 0.206, 22.755], [7.348, 5.454, 23.859], [3.568, 8.955, 22.467], [0.805, 3.706, 24.226], [4.683, 7.206, 22.758], [6.055, 0.206, 24.23], [0.804, 0.205, 24.229], [9.984, 2.092, 18.602], [6.322, 2.917, 16.112], [3.725, 5.212, 12.167], [9.934, 7.205, 22.755], [9.174, 0.263, 18.828], [10.02, 1.882, 16.236], [1.039, 3.239, 16.406], [1.095, 5.185, 17.014], [5.666, 3.358, 14.064], [2.7, 2.179, 16.312], [0.433, 7.182, 11.444], [6.146, 6.749, 16.804], [1.91, 7.076, 13.674], [2.54, 1.697, 14.593], [4.206, 8.95, 14.749], [4.029, 5.92, 14.706], [10.242, 5.328, 18.537], [6.509, 2.26, 11.993], [5.095, 5.032, 13.518], [7.5, 7.264, 20.461], [3.014, 7.636, 15.195], [5.79, 0.988, 15.578], [7.743, 10.138, 11.598], [1.742, 6.973, 16.498], [7.958, 9.898, 15.463], [0.542, 8.793, 16.92], [6.449, 9.039, 12.834], [8.211, 2.583, 15.204], [2.234, 3.719, 20.47], [4.294, 7.259, 16.88], [6.42, 5.036, 16.067], [6.384, 9.88, 14.769], [9.896, 8.945, 18.891], [1.34, 0.263, 14.052], [4.99, 5.512, 18.657], [1.537, 9.168, 15.303], [9.683, 7.505, 16.903]]}, "run_times": ["melt and quench of 2 cells with the learned potential PET-MAD, 64 runs (177 atoms): 2,523 to 6,088 s each on 4 vCPUs (AMD EPYC, Intel Xeon).", "r²SCAN relaxation, 128 runs (177 atoms): 108 to 919 s each on 16 vCPUs (AMD EPYC, Intel Xeon).", "HSE06 single point, 4 runs (177 atoms): 481 to 632 s each on 16 vCPUs (AMD EPYC)."]}